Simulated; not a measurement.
{"material": "amorphous Ti₆₇Nb₁₇Ga₉Zr₇ oxide", "family": "optical oxide films and glasses", "design": {"base": "Ti", "second": "Nb", "second_percent": 17, "third": "Ga", "third_percent": 9, "fourth": "Zr", "fourth_percent": 7}, "nominal_atomic_percent": {"Ga": 2.96, "Nb": 5.59, "O": 67.11, "Ti": 22.04, "Zr": 2.3}, "method": "One cell of this glass, which learned potentials quenched from the melt and DFT then relaxed. One cell's values scatter about the glass's. Springs kept the hot anions from pairing. So fast a quench leaves more disorder than a real glass has, and the composition may really crystallise or unmix. VASP then calculated the cells in r²SCAN+rVV10 at one k-point, without spin. A cell counts as relaxed if no force is over 0.15 eV/Å. A learned potential proposes how the ions follow a strain or a field, and directions in which it slides are pinned. That can leave one cell's modulus a fifth too high. The moduli are Voigt's averages, an upper bound. Neighbours are counted within 1.32 times the cation's usual distance to its three nearest anions, and their means are over the cations. The mean bond length averages each kind of bond's median. The formation energy is from the elements' crystals and molecules, whose runs had their own cutoff and k-meshes, with no correction. The electrons' responses are plain r²SCAN's. The spectrum is of independent electrons on a finer mesh, with the empty bands raised by HSE06's shift. Tauc's line is fitted where α is 30,000 to 200,000 per cm, and no gap is given where it ends well below the cells' lowest transitions. The index is at 633 nm, from ε∞ in a finite field, with that spectrum's dispersion.", "check_against_measurements": {"summary": "Against measurements on dense films and bulk glasses of oxides and oxynitrides, this method's mean error, and its root-mean-square error in a change, were: density 1% low and 5% (45 cases); Young's modulus 18% low and 21% (29 cases); index 1% high and 3% (34 cases); dielectric constant κ 3% low and 37% (76 cases); Tauc gap 13% low and 23% (31 cases, and 1 with no value). Over amorphous materials of all sorts, they were 1% high and 2% for 50 bond lengths, and 1% high and 13% for 53 coordination numbers. No formation energy or thermal conductivity was compared.", "properties": {"density": {"bar": "met", "least_change_taken_as_resolved": "12%"}, "Young's modulus": {"bar": "missed, with an error in a change of 21% (23% among films), against a bar of 11% and 64% for predicting no change", "least_change_taken_as_resolved": "26%"}, "refractive index": {"bar": "missed, with an error in a change of 4.1% among films, against a bar of 3.5% and 19% for predicting no change", "least_change_taken_as_resolved": "7%"}, "dielectric constant κ": {"bar": "missed, with an error in a change of 37% (45% among films), against a bar of 15% and 90% for predicting no change", "least_change_taken_as_resolved": "57%"}, "Tauc gap": {"bar": "missed, with an error in a change of 23%, against a bar of 9% and 39% for predicting no change", "least_change_taken_as_resolved": "26%"}, "mean bond length": {"bar": "missed, with an error in a change of 2.7% among films, against a bar of 2% and 22% for predicting no change", "least_change_taken_as_resolved": "4%"}, "mean coordination number": {"bar": "missed, with an error in a change of 13% (15% among films), against a bar of 10% and 69% for predicting no change", "least_change_taken_as_resolved": "17%"}}}, "atoms_in_the_cell": {"Ga": 2, "Nb": 6, "O": 66, "Ti": 22, "Zr": 2}, "density_g_per_cm3": 4.176, "youngs_modulus_gpa": 85.88, "mean_coordination": 5.5, "mean_bond_length_angstrom": 1.945, "formation_energy_ev_per_atom": -3.141, "static_dielectric_constant": 26.137, "refractive_index": 2.297, "tauc_gap_ev": 4.192, "bulk_modulus_gpa": 79.712, "shear_modulus_gpa": 32.52, "electronic_dielectric_constant": 4.988, "hse06_gap_between_levels_at_gamma_ev": 4.268, "failures": [], "structure_from_the_learned_potential": {"cubic_cell_side_angstrom": 10.584, "positions_angstrom": {"Ga": [[0.938, 1.147, 9.437], [6.75, 6.871, 1.661]], "Nb": [[3.998, 0.041, 9.232], [10.022, 6.237, 0.689], [8.146, 4.066, 3.015], [5.717, 3.647, 0.048], [7.513, 6.437, 9.147], [2.596, 3.172, 4.272]], "O": [[10.546, 8.044, 1.26], [6.283, 3.098, 8.845], [1.321, 9.371, 4.96], [1.04, 10.387, 2.035], [3.254, 2.774, 6.375], [6.746, 10.189, 7.689], [3.572, 5.899, 0.593], [3.169, 6.55, 8.519], [4.69, 1.302, 7.955], [9.418, 9.274, 3.376], [9.877, 3.656, 6.991], [0.961, 6.19, 10.089], [2.709, 8.355, 10.581], [2.606, 1.048, 4.536], [5.718, 6.685, 8.943], [1.612, 4.308, 5.315], [1.194, 2.457, 3.012], [10.234, 6.295, 7.241], [9.023, 5.327, 9.997], [5.451, 7.987, 0.601], [8.163, 8.008, 8.441], [7.134, 8.794, 2.233], [7.075, 2.447, 0.633], [3.081, 4.443, 2.997], [0.071, 0.207, 8.116], [9.405, 1.072, 4.181], [3.283, 6.518, 4.726], [5.211, 7.747, 6.283], [6.151, 2.741, 6.464], [4.974, 10.502, 5.547], [2.18, 7.472, 2.726], [8.106, 1.277, 9.147], [8.242, 7.44, 0.437], [0.223, 4.983, 1.858], [8.328, 5.839, 2.369], [3.714, 9.522, 2.178], [8.832, 4.079, 4.804], [4.65, 5.064, 6.692], [8.439, 0.343, 1.8], [5.927, 0.402, 2.805], [4.363, 8.942, 8.677], [9.741, 9.161, 6.447], [6.501, 5.333, 0.332], [10.444, 1.911, 0.119], [8.36, 1.249, 6.698], [5.295, 6.552, 2.796], [0.0, 7.004, 4.539], [8.169, 6.792, 5.39], [1.655, 4.791, 8.116], [9.117, 9.973, 10.343], [6.347, 4.106, 2.781], [5.241, 0.122, 0.048], [7.678, 5.302, 7.632], [1.686, 2.32, 8.329], [1.854, 3.589, 0.308], [0.732, 8.452, 8.576], [4.12, 3.939, 9.307], [7.344, 2.075, 3.739], [2.604, 10.428, 7.232], [4.629, 2.794, 1.3], [4.506, 2.617, 4.193], [7.45, 9.456, 4.96], [2.406, 0.337, 10.136], [1.982, 7.569, 6.573], [9.178, 2.99, 1.846], [0.541, 1.858, 5.735]], "Ti": [[0.992, 9.429, 7.09], [9.365, 2.315, 5.667], [0.513, 3.202, 1.474], [6.101, 9.309, 6.185], [2.055, 8.938, 1.532], [8.928, 9.039, 1.388], [1.658, 7.562, 4.62], [4.183, 7.427, 9.902], [2.592, 4.859, 9.877], [3.549, 0.902, 6.091], [1.138, 6.694, 8.191], [4.78, 3.471, 7.445], [8.613, 1.457, 0.336], [9.16, 8.224, 4.938], [6.796, 1.599, 7.737], [3.835, 6.662, 6.534], [7.765, 0.2, 3.53], [5.618, 2.305, 2.889], [8.95, 5.392, 6.376], [5.382, 9.636, 1.576], [3.619, 6.154, 2.648], [1.158, 3.364, 7.034]], "Zr": [[8.784, 9.959, 8.307], [0.692, 0.413, 3.86]]}}, "structure_relaxed_by_dft": {"cubic_cell_side_angstrom": 10.592, "positions_angstrom": {"Ga": [[0.958, 1.147, 9.464], [6.764, 6.874, 1.646]], "Nb": [[3.972, 0.05, 9.242], [10.029, 6.239, 0.681], [8.117, 4.042, 3.014], [5.744, 3.643, 0.103], [7.509, 6.421, 9.155], [2.614, 3.201, 4.295]], "O": [[10.548, 8.052, 1.256], [6.279, 3.081, 8.887], [1.338, 9.423, 4.996], [1.006, 10.414, 2.054], [3.271, 2.767, 6.368], [6.747, 10.187, 7.675], [3.589, 5.88, 0.601], [3.151, 6.553, 8.512], [4.688, 1.302, 7.955], [9.421, 9.308, 3.385], [9.927, 3.66, 7.005], [0.964, 6.183, 10.102], [2.678, 8.267, 10.581], [2.621, 1.076, 4.524], [5.703, 6.678, 8.918], [1.642, 4.319, 5.378], [1.17, 2.491, 3.06], [10.264, 6.279, 7.223], [9.035, 5.311, 10.007], [5.455, 8.004, 0.587], [8.15, 7.998, 8.441], [7.165, 8.797, 2.208], [7.114, 2.427, 0.593], [3.046, 4.483, 3.003], [0.079, 0.217, 8.126], [9.4, 1.112, 4.204], [3.281, 6.562, 4.734], [5.21, 7.765, 6.307], [6.18, 2.773, 6.501], [4.959, 10.524, 5.558], [2.215, 7.552, 2.717], [8.112, 1.244, 9.135], [8.269, 7.439, 0.425], [0.227, 4.994, 1.873], [8.315, 5.82, 2.387], [3.72, 9.591, 2.102], [8.805, 4.063, 4.826], [4.601, 5.054, 6.709], [8.461, 0.365, 1.818], [5.95, 0.387, 2.806], [4.363, 8.962, 8.735], [9.738, 9.181, 6.445], [6.525, 5.371, 0.281], [10.45, 1.939, 0.113], [8.37, 1.241, 6.712], [5.292, 6.565, 2.787], [0.029, 7.057, 4.519], [8.189, 6.796, 5.384], [1.638, 4.769, 8.164], [9.114, 9.991, 10.357], [6.325, 4.058, 2.547], [5.257, 0.131, 0.02], [7.696, 5.287, 7.634], [1.803, 2.282, 8.366], [1.879, 3.558, 0.341], [0.618, 8.435, 8.574], [4.143, 3.956, 9.346], [7.315, 2.12, 3.717], [2.611, 10.409, 7.279], [4.609, 2.707, 1.263], [4.521, 2.679, 4.19], [7.455, 9.486, 4.953], [2.366, 0.227, 10.198], [1.973, 7.594, 6.592], [9.188, 3.01, 1.878], [0.558, 1.833, 5.791]], "Ti": [[0.976, 9.431, 7.101], [9.388, 2.324, 5.72], [0.518, 3.221, 1.505], [6.101, 9.325, 6.17], [2.065, 9.003, 1.473], [8.944, 9.061, 1.399], [1.687, 7.625, 4.602], [4.196, 7.391, 9.903], [2.581, 4.822, 9.891], [3.517, 0.89, 6.115], [1.146, 6.703, 8.196], [4.797, 3.465, 7.488], [8.637, 1.43, 0.313], [9.173, 8.23, 4.935], [6.802, 1.591, 7.766], [3.831, 6.669, 6.539], [7.784, 0.224, 3.543], [5.59, 2.283, 2.868], [8.96, 5.386, 6.375], [5.408, 9.657, 1.543], [3.611, 6.179, 2.606], [1.203, 3.336, 7.065]], "Zr": [[8.793, 9.939, 8.311], [0.689, 0.448, 3.874]]}}, "run_times": ["melt and quench on the learned potential PET-MAD-S 1.6 (with VASP's single points, to correct its pressure), 6 runs (97 to 103 atoms): 7,315 to 8,026 s each on 4 vCPUs (AMD EPYC).", "r²SCAN+rVV10 relaxation in VASP, 6 runs (97 to 103 atoms): 675 to 5,627 s each on 16 vCPUs (AMD EPYC).", "r²SCAN response to a field in VASP, 4 runs (97 to 103 atoms): 2,006 to 3,313 s each on 16 vCPUs (AMD EPYC).", "r²SCAN+rVV10 force constants in VASP, 4 runs (97 to 103 atoms): 1,506 to 2,871 s each on 16 vCPUs (AMD EPYC).", "r²SCAN+rVV10 elastic constants in VASP, 6 runs (97 to 103 atoms): 2,056 to 5,303 s each on 16 vCPUs (AMD EPYC, Intel Xeon).", "HSE06 levels in VASP, 4 runs (97 to 103 atoms): 204 to 342 s each on 16 vCPUs (AMD EPYC).", "r²SCAN optical spectrum in VASP, 4 runs (97 to 103 atoms): 689 to 1,180 s each on 16 vCPUs (AMD EPYC)."]}